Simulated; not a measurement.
{"formula": "InAsSe3", "space_group": "C2/m", "property": "point defect", "of": {"defect": "In vacancy"}, "method": {"name": "r²SCAN+rVV10 supercell at one k-point, searched from several starting structures in PBEsol, corrected for its size, and set against HSE06's band edges", "program": "VASP 6.6.1, with our DFT code for the band edges and the permittivity, and pydefect 0.10.1 for the correction"}, "caution": "Some of these results are doubtful; see the notes after them.", "structure": {"cell": {"a": 16.908, "b": 3.679, "c": 10.614, "beta": 117.26}, "sites": [["In", "4i", 0.1568, 0, 0.3894], ["As", "4i", 0.441, 0, 0.2337], ["Se", "4i", 0.1451, 0, 0.9233], ["Se", "4i", 0.3182, 0, 0.4097], ["Se", "4i", 0.4313, 0, 0.8148]], "relaxed_in": "r²SCAN+rVV10", "starting_structure": "a calculated one from the Alexandria database"}, "values": {"stable_charges": null, "transition_levels": null, "formation_energy_with_fermi_level_at_valence_band_top_eV": null, "formation_energy_with_fermi_level_in_mid_gap_eV": null}, "ground_state": {"method": "r²SCAN+rVV10", "program": "our DFT code", "energy_above_hull_meV_per_atom": 102, "magnetic_order": "none"}, "notes_on_the_results": {"notes": ["Charges from +1 to −3 were calculated, in a supercell of 50 atoms whose images lie 10.6 Å apart. There, at one mean-value k-point, away from Γ, VASP relaxed 34 defect structures with PBEsol, and then, with r²SCAN+rVV10, the best at each charge that the defect held. A relaxation stops, often at its first step in the second functional, once it is predicted to gain under 4 meV more in the first or 8 meV in the second, and that gain is counted. One that runs out of steps may have up to 50 meV left. The size correction (after Kumagai and Oba) uses a static permittivity of 5.8 to 12.4 by axis, from our DFT code's perturbation theory with r²SCAN. That functional gives this crystal a direct gap of only 0.45 eV, so the permittivity is a rough one, from a coarse k-mesh that avoids the points of high symmetry.", "The band edges are HSE06's, by our DFT code, 0.9 eV apart. Aligned by the mean electrostatic potential, HSE06's valence-band top lies 0.20 eV below r²SCAN+rVV10's, and its conduction-band bottom 0.29 eV above r²SCAN+rVV10's, whose gap is 0.39 eV with the supercell's settings. Unless it is said below, a deep level stays put while those edges move, so its depth changes by that edge's shift.", "The defect's levels aren't settled, since at a charge of −1 the whole cell rearranged. Started from the same rearrangement, the perfect supercell gains nothing that matters in PBEsol, so the rearrangement is the defect's own, and reaches too far for this cell.", "The study goes on without counting those runs of the defect, so none of the numbers below is settled. As the Fermi level rises through the gap, the defect's charge goes from +1 to 0, then −1. (+1/0) is shallow: no deeper state of its electron was found, and a hydrogen-like model with a calculated band mass of 0.29 free-electron masses binds it by roughly 0.046 eV. (0/−1) lies 0.85 eV above the valence-band top and 0.03 eV below the conduction-band bottom.", "At a charge of −1, one Se atom nearby moves 1.2 Å away from the site, and then has 2 In at 2.59 Å and 1 As at 3.12 Å, while 2 other Se atoms move 0.7 Å, and two Se have formed a bond of 2.39 Å. At a charge of +1, one Se atom nearby moves 3.1 Å, into the empty site, and then has 4 Se at 2.62 to 2.67 Å.", "Formation energy, not settled: 0.24 eV with the Fermi level in mid-gap (−0.20 eV at the valence-band top and 0.60 eV at the conduction-band bottom), under the conditions of growth that favour the defect most, with a chemical potential, counted from the element at 0 K, of −1.69 eV for In, in equilibrium with elemental Se and solid In₂Se₃ (structure by analogy). Under the conditions that favour it least, it costs 0.34 eV more. Where the energy is below zero, the defect would form until it had moved the Fermi level. These energies put the crystal 102 meV per atom above its competing phases of other formulas, so it is taken as level with them, which narrows the chemical potentials' range or fixes them.", "At a charge of +1 and −1 at least one starting structure didn't settle, or rearranged the whole cell, and is left out. At a charge of −1 or above, the vacancy's holes can bond the anions around it in many ways. So further starting structures brought those anions together, or moved one towards the empty site. The most promising new structures, if any, were also relaxed in r²SCAN+rVV10, and count where it finds them clearly lower. A still lower one isn't ruled out.", "These further numbers aren't settled. Another state at a charge of −1 isn't counted, since the whole cell rearranged. If it is counted, then by r²SCAN+rVV10's own states, at +1, 0, −1, −2 and −3, the uncounted state at a charge of −1 misses being stable by 0.06 eV.", "At a charge of +1 it has in effect become Se on In's site beside a vacancy of Se. No barrier to that change was calculated, so a plain vacancy may persist, with other levels. Only the nearest neighbours are listed, so longer bonds may be left out.", "The remaining notes are on the crystal's structure and ground state.", "In r²SCAN+rVV10, a gap as narrow as this crystal's is often half the real one, or less."], "on_the_method": {"known_error": "This sort of defect wasn't checked systematically, but donors' levels deeper than 0.1 eV were 0.4 eV from measured ones on average, and anion vacancies' 0.6 eV; formation energies were 0.5 eV off for Schottky and Frenkel pairs, nearly all in halides, and a like calculation of neutral oxygen vacancies was 0.8 eV off."}}, "run_times": {"this_property": ["Our DFT code, r²SCAN single point, 2 runs (10 atoms): 11 s (36 k-points) and 21 s (144 k-points) on 4 vCPUs (AMD EPYC).", "Our DFT code, r²SCAN single point with band energies, 2 runs (10 atoms, 81 k-points): 9 s (bands at 52 k-points) and 15 s (bands at 132 k-points) on 16 vCPUs (AMD EPYC).", "Our DFT code, r²SCAN single point with band energies, 3 runs (10 atoms, 81 k-points, bands at 10 k-points): 13 to 17 s each on 4 vCPUs (AMD EPYC), summing to 44 s.", "Our DFT code, HSE06 single point with band energies (10 atoms, 81 k-points, bands at 8 k-points): 4.2 min on 16 vCPUs (AMD EPYC).", "Our DFT code, r²SCAN single point with band energies (10 atoms, 81 k-points, bands at 4 k-points): 19 s on 4 vCPUs (Intel Xeon).", "Our DFT code, r²SCAN DFPT permittivity and Born charges with their ground state (10 atoms, 36 k-points): 2.7 min on 16 vCPUs (AMD EPYC).", "Our DFT code, r²SCAN DFPT Γ-point phonons with their ground state (10 atoms, 36 k-points): 16 min on 16 vCPUs (Intel Xeon).", "pydefect, finite-size charge corrections, 39 runs: 2 to 4 s each on 4 vCPUs (AMD EPYC), summing to 1.9 min.", "Its runs, timed or not, include those on the perfect crystal, and any on an element, but not those behind its hull of competing phases."]}}